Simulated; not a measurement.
{"formula": "Y5Al2Te", "space_group": "I4/mcm", "property": "plasma frequency and Fermi velocity", "method": {"name": "r²SCAN", "program": "The DFT code and BoltzTraP2 26.3.1", "known_error": "In our tests on 28 metals, its plasma frequencies missed the measured ones by 13% in the median and were mostly too high, most of all in the magnets Fe and FeSn, at 1.7 and 2.6 times the measured."}, "notes": ["BoltzTraP2 interpolated the bands from 148 irreducible k-points. The sums over the Fermi surface are at 300 K, without spin–orbit coupling. The plasma frequency is Drude's, unscreened. All electrons are taken to have one mean free path λ, which isn't calculated. Correlations that make electrons heavier are left out.", "These are the figures of the magnetic order that is given, and can change much with that order.", "The remaining notes are on the crystal's structure and ground state.", "r²SCAN can give a metal moments that are too large, or that the real one lacks, and can choose the wrong order."], "values": {"plasma_frequency_eV": 1.92, "rms_fermi_velocity_1e5_m_per_s": 2.1, "resistivity_times_mean_free_path_1e-16_ohm_m2": 30.0, "lowest_plasma_frequency_eV": 1.81, "highest_plasma_frequency_eV": 1.97, "resistivity_times_mean_free_path_along_best_axis_1e-16_ohm_m2": 28.8, "resistivity_times_mean_free_path_along_worst_axis_1e-16_ohm_m2": 32.5, "spin_polarisation_of_current_percent": 38}, "structure": {"cell": {"a": 7.925, "c": 13.891}, "sites": [["Y", "4c", 0, 0, 0], ["Y", "16l", 0.1628, 0.6628, 0.1459], ["Al", "8h", 0.3734, 0.8734, 0], ["Te", "4a", 0, 0, 0.25]], "relaxed_in": "r²SCAN", "starting_structure": "a calculated one from the Alexandria database"}, "ground_state": {"method": "r²SCAN", "program": "dft", "energy_above_hull_meV_per_atom": 44, "magnetic_order": "ferromagnetic"}, "notes_on_the_results": {"notes": ["The plasma frequency is 1.97 eV in the ab plane and 1.81 along c, with a root mean square of 1.92.", "The resistivity times λ is 28.8 × 10⁻¹⁶ Ω m² in the ab plane and 32.5 along c, with a harmonic mean of 30.0.", "The mean plasma frequency is 1.60 eV for the majority spin and 1.06 eV for the minority spin, which add in squares. In these sums the two spins have 0.70 and 0.17 states per eV and atom, with root-mean-square velocities of 1.94 and 2.67 × 10⁵ m/s. With one relaxation time, the current's spin polarisation is 38%, in favour of the majority spin."]}, "run_times": {"this_property": ["r²SCAN single point with band energies, 5 runs (16 atoms, 200 k-points, spin-polarised): from 22 s (bands at 27 k-points) to 1.7 min (bands at 320 k-points) on 16 vCPUs (AMD EPYC), summing to 4.9 min.", "BoltzTraP2, band interpolation and Boltzmann transport, 3 runs (16 atoms): from 4 s (21 bands, 27 irreducible k-points) to 6 s (22 bands, 148 irreducible k-points) on 4 vCPUs (AMD EPYC), summing to 14 s.", "Together these used 80 vCPU-minutes."]}}